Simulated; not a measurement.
{"formula": "ZnMnWO6", "space_group": "P4_2nm", "property": "altermagnetism and spin splitting", "method": {"name": "r²SCAN+U (U = 1.7 eV on Mn and 3 eV on W)", "program": "dft", "known_error": "Its classing of a given order agreed with a second analysis for all 137 antiferromagnets in our tests, so it is as sure as the calculated order and structure."}, "notes": ["The values leave out spin–orbit coupling.", "The remaining notes are on the crystal's structure and ground state.", "In our tests on oxides, the gap in r²SCAN with a U missed measured ones by 0.5 eV on average, and was about as often too wide as too narrow.", "r²SCAN+U can choose the wrong magnetic order, or give one to a crystal that really has none."], "values": {"is_altermagnet": false, "largest_spin_moment_within_a_sphere_μB": 2.59, "best_other_order_less_best_altermagnet_meV_per_magnetic_atom": -13}, "structure": {"cell": {"a": 4.592, "c": 8.86}, "sites": [["Zn", "2a", 0, 0, 0], ["Mn", "2a", 0, 0, 0.3295], ["W", "2a", 0, 0, 0.6675], ["O", "4c", 0.1846, 0.1846, 0.4955], ["O", "4c", 0.2036, 0.2036, 0.1749], ["O", "4c", 0.2096, 0.2096, 0.8156]], "relaxed_in": "r²SCAN+U (U = 1.7 eV on Mn and 3 eV on W)", "starting_structure": "a calculated one from the Alexandria database"}, "ground_state": {"method": "r²SCAN+U", "program": "dft", "energy_above_hull_meV_per_atom": 59, "magnetic_order": "antiferromagnetic"}, "notes_on_the_results": {"notes": ["In the calculated order, spins are opposed in all of the Mn–Mn pairs at 4.59 Å and in half at 5.49 Å. The real crystal's pattern can be another.", "It isn't an altermagnet, since a translation takes one spin's atoms to the other's, which makes the two spins' bands the same at every k-point. Of the orders that were searched, the best altermagnet lies 13 meV per Mn higher. That compares the best order of each sort on the structure and k-points of the search's rougher runs, and so leaves out what each gains by relaxing."]}}